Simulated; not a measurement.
{"formula": "K3As11", "space_group": "Pbcn", "property": "relaxed structure and formation energy", "method": {"name": "r²SCAN+rVV10", "program": "dft"}, "notes": ["The hull is built from a list of measured and predicted phases of these elements, in the same method. Most of those were relaxed by a learned potential and then loosely by DFT, which in a few left the potential's cell as it was.", "A label such as K1 counts that element's sites, in the structure's order.", "The formation energy is relative to bcc K and grey As.", "Our list of phases has no other structure of this formula, so none was compared.", "The gap in r²SCAN+rVV10 is typically 20 to 30% too narrow, by our tests."], "values": {"formation_energy_eV_per_atom": -0.328, "energy_above_hull_meV_per_atom": 0, "cohesive_energy_eV_per_atom": 2.93, "band_gap_eV": 1.62, "gap_is_direct": false, "least_direct_gap_eV": 1.67, "density_g_per_cm3": 3.73, "volume_Å3_per_atom": 29.97, "magnetic_order": "none", "dimensions_of_bonding": 3, "is_polar": false, "nearest_neighbours_Å": {"As–As": 2.39, "K–As": 3.3}, "neighbours": {"K1": "9 As (7 at 3.30 to 3.46 and 2 at 4.02 Å) [4 more As at 4.82 to 4.92 Å]", "K2": "8 As at 3.36 to 3.90 Å [1 more As at 4.03 Å]", "As1 and As2": "2 As at 2.39 to 2.40 Å (96 to 98° apart) and 3 K at 3.30 to 3.44 Å", "As3": "3 As (1 at 2.40, 1 at 2.45 and 1 at 2.47 Å) and 2 K at 3.55 and 4.02 Å", "As4 and As5": "3 As at 2.39 to 2.48 Å and 2 K at 3.40 to 3.53 Å", "As6": "3 As (2 at 2.47 and 1 at 2.48 Å) and 2 K at 3.46 and 3.90 Å"}, "lowest_mixture_of_other_formulas": [{"formula": "KAs5", "space_group": "Pmc2_1", "share_of_atoms": 0.643, "formation_energy_eV_per_atom": -0.253, "structure_is_by_analogy": true}, {"formula": "K3As7", "space_group": "Pbca", "share_of_atoms": 0.357, "formation_energy_eV_per_atom": -0.446, "structure_is_from": "the Materials Project"}], "energy_above_that_mixture_meV_per_atom": -6}, "measured": ["Measured: volume 30.00 Å³/atom (diffraction)."], "structure": {"cell": {"a": 10.944, "b": 14.399, "c": 10.652}, "sites": [["K", "4c", 0, 0.2082, 0.25], ["K", "8d", 0.2333, 0.4853, 0.0895], ["As", "4c", 0, 0.9793, 0.25], ["As", "8d", 0.0249, 0.3608, 0.487], ["As", "8d", 0.0824, 0.1299, 0.8974], ["As", "8d", 0.0859, 0.3911, 0.8238], ["As", "8d", 0.1059, 0.2148, 0.554], ["As", "8d", 0.1904, 0.2446, 0.7655]], "relaxed_in": "r²SCAN+rVV10", "before_relaxation": {"source": "a calculated one from the Materials Project", "space_group": "Pbcn", "cell": {"a": 11.074, "b": 14.66, "c": 10.811}, "sites": [["K", "4c", 0, 0.2076, 0.25], ["K", "8d", 0.2317, 0.4855, 0.0886], ["As", "4c", 0, 0.9766, 0.25], ["As", "8d", 0.0277, 0.3578, 0.4906], ["As", "8d", 0.0791, 0.1308, 0.8966], ["As", "8d", 0.0841, 0.3878, 0.8239], ["As", "8d", 0.1078, 0.2145, 0.5579], ["As", "8d", 0.1883, 0.2438, 0.7684]]}}, "notes_on_the_results": {"notes": ["DFT reaches this structure both by itself and after a learned potential has taken the relaxation's first steps. No distortion of lower symmetry was looked for, except any that an order of spins or orbitals brings, so the crystal may be unstable against one.", "The relaxed crystal is itself among the listed phases, one from the Materials Project, and the Materials Project or the COD lists a sample in its space group.", "No moments survive from a start with parallel spins.", "The band gap is indirect, from a point near k = (0, 0, 0.33) to Γ. At their nearest, the two edges' k-points lie 0.20 Å⁻¹ apart. The least direct gap lies at Γ. Here k is in the reciprocal axes of the conventional cell."], "on_the_method": {"known_error": "On compounds with a large volume per atom in our tests, it missed measured formation enthalpies by 0.06 eV per atom and volumes by 1.7% on average. Its competing phases and elements may have used any of our builds. Put on one zero, their energies agreed within 0.13 meV per atom in nine of ten, but about one magnetic run in fifty ended in another state."}}, "run_times": {"relaxation_and_ground_state": ["The learned potential PET-MAD, first guess at the structure, which DFT may not use (56 atoms): 33 s on 4 vCPUs (Intel Xeon).", "r²SCAN+rVV10 single point, 3 runs (56 atoms): from 16 s (24 k-points) to 18 s (8 k-points, spin-polarised) on 16 vCPUs (AMD EPYC), summing to 52 s.", "r²SCAN+rVV10 relaxation, 2 runs (56 atoms): 15 s (4 k-points, 5 steps) and 18 s (8 k-points, 6 steps) on 16 vCPUs (AMD EPYC).", "r²SCAN+rVV10 single point with band energies, 2 runs (56 atoms, 8 k-points): 16 s (bands at 11 k-points) and 3.0 min (bands at 34 k-points) on 16 vCPUs.", "Together these used 78 vCPU-minutes."]}}